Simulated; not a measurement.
{"formula": "CrGaAl", "space_group": "P4_2/mmc", "property": "Bader charges", "method": {"name": "r²SCAN, with Bader's analysis of the density", "program": "our DFT code", "known_error": "In our tests on over 100 crystals, our DFT code's and VASP's mean charges of an element differed by 0.01 e in the median, and by about 0.3 e at most, in perchlorates, where our DFT code's match a calculation with all the electrons."}, "notes": ["A Bader charge is not an oxidation state: in a salt it's usually smaller, and in an alloy it also counts how the atoms share the space.", "Our own script averages the atoms' charges, and gives any maximum of the density on a bond between two like atoms of a non-metal or metalloid to those atoms.", "Electrons between the atoms, as in an electride, count as an atom's unless the density has a maximum there.", "The remaining notes are on the crystal's structure and ground state.", "r²SCAN puts the magnetic metals Cr, Fe and Co too low in energy beside many of their compounds, so one that has been made can seem unstable, most of all where that element is among its competing phases.", "r²SCAN can give a metal moments that are too large, or that the real one lacks, and can choose the wrong order.", "r²SCAN's large moments on Cr made several metals' volumes over 5% too large in our tests."], "values": {"mean_charges_e": {"Cr": -0.07, "Ga": -0.65, "Al": 0.73}, "mean_basin_volumes_Å3": {"Cr": 14.6, "Ga": 22.0, "Al": 14.9}}, "structure": {"cell": {"a": 4.391, "c": 5.343}, "sites": [["Cr", "2e", 0, 0, 0.25], ["Ga", "2c", 0, 0.5, 0], ["Al", "2d", 0, 0.5, 0.5]], "relaxed_in": "r²SCAN", "starting_structure": "a calculated one from the Alexandria database"}, "ground_state": {"method": "r²SCAN", "program": "our DFT code", "energy_above_hull_meV_per_atom": 111, "magnetic_order": "antiferromagnetic"}, "run_times": {"this_property": ["Our DFT code, r²SCAN single point with Bader charges (6 atoms, 864 k-points, spin-polarised): 2.0 min on 4 vCPUs (Intel Xeon)."]}}